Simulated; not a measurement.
{"formula": "La4GeAs2Se", "space_group": "P2/m", "property": "optical response and colour of a metal", "method": {"name": "r²SCAN+rVV10", "program": "dft", "known_error": "In our tests on 21 metals, its reflectance near 633 nm missed the measured one by 4 percentage points in the median, but by 19 to 28 in copper, TiN and AuAl₂, and in an earlier test by 38 in VN."}, "notes": ["The spectrum is that of independent particles, without local fields or spin–orbit coupling. The free electrons' damping isn't calculated, but taken as 0.1 eV. The transitions between bands are smeared by 0.1 eV, and their lifetimes, which would smooth peaks and dips, are left out.", "A reflectance is a flat surface's at normal incidence, and the colour is that of its mirror reflection in daylight. They and ε are means over polarisations. The film is free-standing and has that mean ε, and the sunlight is AM1.5G. The sphere is far smaller than the wavelength, and a value for a range is a mean over photon energy. The dip is the lowest clear local minimum from 390 to 750 nm, and its place is only rough.", "r²SCAN+rVV10 misplaces the f levels of La, so the transitions from or to them are unreliable.", "The lowest plasmon is taken as the first energy at which ε₁ rises through zero with an ε₂ under 2, or under 5 if that zero is sharp. The strongest peak of energy loss can lie far higher. Over 8 eV ε₁ often grazes zero, so the plasmon can be many eV wide, and another zero could have counted. Its energy hasn't been tested against measurement."], "values": {"unscreened_plasma_energy_of_free_electrons_eV": 1.53, "least_unscreened_plasma_energy_over_polarisations_eV": 1.31, "polarisation_of_plasmon_and_onset": "in the direction in which the crystal conducts best", "lowest_plasmon_eV": 10.77, "interband_onset_eV": null, "reflectance_percent": {"450 nm": 32, "550 nm": 29, "633 nm": 32, "650 nm": 32}, "permittivity_at_633_nm": {"ε1": 5.8, "ε2": 7.9}, "dip_in_reflectance": {"wavelength_nm": 550, "reflectance_percent": 29}, "interband_ε2": {"0.5 eV": 24, "0.75 eV": 18, "1 eV": 12, "1.25 eV": 9.5, "1.5 eV": 8.7, "2 eV": 7.7, "3 eV": 7.4, "5 eV": 7.5}, "colour_CIELAB": {"L*": 62, "a*": 3, "b*": -3, "C*": 4}, "sunlight_absorbed_by_an_opaque_piece_percent": 65, "daylight_through_a_10_nm_film_percent": 50, "width_of_hyperbolic_range_eV": 0.0, "absorption_of_a_small_sphere_in_water_um2_per_um3": {"400 to 700 nm": 13, "700 to 1350 nm": 7.5}, "mean_interband_ε2_from_800_to_2500_nm": 14}, "structure": {"cell": {"a": 7.568, "b": 4.355, "c": 7.571, "beta": 109.26}, "sites": [["La", "2m", 0.2427, 0, 0.745], ["La", "2n", 0.2482, 0.5, 0.2519], ["Ge", "1a", 0, 0, 0], ["As", "1f", 0, 0.5, 0.5], ["As", "1g", 0.5, 0, 0.5], ["Se", "1e", 0.5, 0.5, 0]], "relaxed_in": "r²SCAN+rVV10", "starting_structure": "a calculated one from the Alexandria database"}, "ground_state": {"method": "r²SCAN+rVV10", "program": "dft", "energy_above_hull_meV_per_atom": 14, "magnetic_order": "none"}, "notes_on_the_results": {"notes": ["The free electrons' plasma energy is 1.53 eV (1.7 along b, 1.6 at 32° from c and 1.3 at 51° from a). The plasmon is given for light polarised in the direction in which the crystal conducts best. That polarisation's ε₁ first rises through zero at 0.29 eV, but with an ε₂ of 30 that is too damped to count as a plasmon. The lowest zero that is sharp, or has little loss, is the plasmon at 10.77 eV.", "Up to 8 eV, the mean ε₂ of the transitions between bands has a local peak of 9.5 at 4.1 eV. For light polarised in the direction in which the crystal conducts best, the ε₂ of the transitions between bands is already over 1 at 0.3 eV, the lowest energy that is looked at, so no onset is given. A clear window, in which it stays under 1 just above the plasmon, is looked for only where the plasmon lies under 5 eV.", "The absorption of a small sphere of it in water has no strong, clear peak between 0.5 and 5 eV, but rises to 42 μm² per μm³ by 5 eV. The sphere's plasmon needs ε₁ near −3.5 and a small ε₂.", "From 5.71 eV to 6.10 eV, ε₁ is negative for one polarisation and positive for another. But to count as hyperbolic it has to be larger in size than ε₂ in both, and no such range is 0.05 eV wide. Within that stretch it comes nearest at 5.88 eV, where ε is −0.54 + 8.0i at 3° from c and 1.1 + 8.1i along b."]}, "run_times": {"this_property": ["r²SCAN+rVV10 single point with independent-particle optics (8 atoms, 250 k-points, 165 bands, k·p interpolation between the k-points): 49 s on 16 vCPUs (AMD EPYC)."]}}